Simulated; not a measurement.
{"formula": "La4N3F", "space_group": "Cmmm", "property": "orbital make-up of the electronic states", "method": {"name": "r²SCAN, with Löwdin's projections of the states", "program": "our DFT code", "known_error": "In our tests on 61 crystals, our DFT code and VASP agreed within 0.05 eV on a centre and 1 point on a share nine times in ten, but another choice of orbitals often changes a share by 10 to 60% of itself, and typically moves a centre by 0.1 eV, or by 0.3 for an early metal's d and 0.7 for a metal's p."}, "notes": ["Our DFT code projects the states on free atoms' orbitals, made orthogonal by Löwdin's method, and our own script averages over energy, so counts and shares are approximate.", "A shell's centre is the mean energy of the middle 80% of its filled states, over all its element's atoms, and its marks are the means around their 10% and 90% points. Its count includes its share of the bonds, so a formally empty shell has one too.", "What a shell has below the lowest energy that is counted, as in the 2s bands of N, O and F, is left out, so its count can be short.", "Energies are from the Fermi level, and states are counted down to −12 eV. A shell may have gaps between its marks, so its centre is a mean and needn't be a level. Weight in a distant band can pull a mark far out, and the centre too.", "Densities of states are of both spins, and are converged to about 5%, except beside narrow peaks and in dips. Those at the Fermi level are averaged over about 0.1 eV, so beside a steep edge they take in its tail.", "The rest of the states lies in shells that aren't named, such as most elements' outer s, or in no orbital, as between the atoms. Most metals' empty p shells aren't projected on, so their neighbours' counts and shares take in part of that weight.", "The d shell of La is wide enough to take in part of the neighbours' states, so its weight in the filled states and at the Fermi level can be too high.", "The f shell of La is empty in the free atom, so its count is mixed in from other states, and its weight in the filled states and at the Fermi level depends much on the projection."], "structure": {"cell": {"a": 7.51, "b": 10.492, "c": 3.714}, "sites": [["La", "4g", 0.2652, 0, 0], ["La", "4j", 0, 0.2552, 0.5], ["N", "2c", 0.5, 0, 0.5], ["N", "4e", 0.25, 0.25, 0], ["F", "2d", 0, 0, 0.5]], "relaxed_in": "r²SCAN", "starting_structure": "a calculated one from the Alexandria database"}, "values": {"filled_shells": {"La 5d": {"electrons_per_atom": 1.6, "centre_eV": -2.47, "lower_mark_eV": -4.6, "upper_mark_eV": -0.3}, "La 4f": {"electrons_per_atom": 0.2, "centre_eV": -2.39, "lower_mark_eV": -4.3, "upper_mark_eV": -0.3}, "N 2p": {"electrons_per_atom": 3.9, "centre_eV": -2.86, "lower_mark_eV": -3.6, "upper_mark_eV": -1.9}, "F 2p": {"electrons_per_atom": 5.4, "centre_eV": -8.4, "lower_mark_eV": -8.5, "upper_mark_eV": -8.3}}, "states_at_the_fermi_level_per_eV_per_atom": 0.34, "mean_states_per_eV_per_atom_in_ranges_from_the_fermi_level": {"−1.5 to 0 eV": 0.17, "−0.3 to 0 eV": 0.31, "0 to 0.3 eV": 0.31, "0 to 1.5 eV": 0.44}, "shares_at_the_fermi_level_percent": {"La 5d": 79, "La 4f": 12, "N 2p": 7, "F 2p": 1, "the rest": 2}, "states_at_the_fermi_level_per_eV_per_atom_of_its_element": {"La 5d": 0.53, "La 4f": 0.08, "N 2p": 0.059, "F 2p": 0.027}}, "ground_state": {"method": "r²SCAN", "program": "our DFT code", "energy_above_hull_meV_per_atom": 23, "magnetic_order": "none"}, "notes_on_the_results": {"notes": ["Within 1.5 eV of the Fermi level the density of states, per eV and atom and averaged over about 0.1 eV, is highest (0.57) at +0.85 eV. Within 1.5 eV of the Fermi level it is lowest (0.033) at −1.35 eV."]}, "run_times": {"this_property": ["Our DFT code, r²SCAN single point with density of states (8 atoms, 360 k-points, 2,178-point k-mesh for the density of states): 27 s on 16 vCPUs (AMD EPYC)."]}}